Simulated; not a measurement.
{"formula": "Ca3SeS2", "space_group": "P-3m1", "property": "surface energy and band edges", "of": {"face": "(1 0 -1 2)", "termination": "Ca3SeS2, with Ca3SeS2 at 2.89 Å beneath it as cut"}, "method": {"name": "r²SCAN on a slab, with HSE06 for the band edges that are marked so", "program": "dft", "known_error": "In our tests on ten faces, ionisation energies were on average 0.4 eV off in HSE06 and 0.8 in r²SCAN, and up to 1.1 and 1.7 too low (MgO), and seven faces' affinities 0.3 and 0.4 eV off on average, and up to 0.9 and 1.2; the surface energy is untested."}, "notes": ["The cut breaks 8.0 Ca–S (2.86 to 2.87 Å) and 4.0 Ca–Se (2.93 Å) bonds per nm², for the two new faces together.", "The slab is bare and stoichiometric. A learned potential (PET-OMat) chose its cut and starting positions, from which r²SCAN relaxed it, with its middle held. A reconstruction may have been missed.", "The remaining notes are on the crystal's structure and ground state.", "The gap in r²SCAN is typically 20 to 30% too narrow, by our tests."], "values": {"surface_energy_J_per_m2": 0.48, "ionisation_energy_eV": 4.89, "electron_affinity_eV": 2.33, "ionisation_energy_hse06_eV": 5.19, "electron_affinity_hse06_eV": 2.09, "gap_at_face_eV": 2.56, "tensile_surface_stress_averaged_over_directions_N_per_m": 1.1, "outer_atoms_move_out_from_slab_middle_A": {"Ca": -0.08, "S": -0.01, "Se": 0.12}}, "structure": {"cell": {"a": 4.083, "c": 10.008}, "sites": [["Ca", "1a", 0, 0, 0], ["Ca", "2d", "1/3", "2/3", 0.3255], ["Se", "1b", 0, 0, 0.5], ["S", "2d", "1/3", "2/3", 0.8372]], "relaxed_in": "r²SCAN", "starting_structure": "a calculated one from the Open Quantum Materials Database", "slab": {"atoms": 42, "thickness_A": 20.2, "surface_cell": {"a": 4.08, "b": 12.25, "gamma": 90.0}}}, "ground_state": {"method": "r²SCAN", "program": "dft", "energy_above_hull_meV_per_atom": 7, "magnetic_order": "none"}, "run_times": {"this_property": ["The learned potential PET-OMat, first guess at the structure, which DFT may not use (6 atoms): 11 s on 4 vCPUs (AMD EPYC).", "The learned potential PET-OMat, screening and relaxations of candidate slabs, 3 runs (at most 128 atoms): from 45 s (1 face) to 2.0 min (14 faces) on 16 vCPUs, summing to 3.7 min.", "r²SCAN relaxation in a fixed cell, 10 runs (cell with vacuum): from 27 s (30 atoms, 8 k-points, 4 steps) to 86 s (84 atoms, 4 k-points, 4 steps) on 16 vCPUs (Intel Xeon), summing to 8.0 min.", "r²SCAN single point, 8 runs: from 9 s (6 atoms, 70 k-points) to 77 s (30 atoms, 10 k-points, cell with vacuum) on 4 vCPUs (Intel Xeon), summing to 4.0 min.", "r²SCAN single point, 11 runs (cell with vacuum): from 10 s (48 atoms, 4 k-points) to 98 s (84 atoms, 6 k-points) on 16 vCPUs, summing to 8.2 min.", "r²SCAN single point with band energies, 5 runs (cell with vacuum): from 67 s (36 atoms, 10 k-points, bands at 21 k-points) to 2.9 min (84 atoms, 6 k-points, bands at 17 k-points) on 16 vCPUs (Intel Xeon), summing to 10 min.", "r²SCAN single point with band energies, 2 runs (6 atoms, bands at 1 k-point): 6 s (50 k-points) and 7 s (72 k-points) on 4 vCPUs (Intel Xeon).", "HSE06 single point (6 atoms, 72 k-points): 10 s on 16 vCPUs (AMD EPYC).", "HSE06 single point, 5 runs (cell with vacuum): from 37 s (30 atoms, 3 k-points) to 2.1 min (48 atoms, 4 k-points) on 16 vCPUs, summing to 6.5 min.", "Together these used 10 vCPU-hours.", "These runs were for 5 cuts of its faces together."]}}